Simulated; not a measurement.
{"formula": "LaIr2", "space_group": "Fd-3m", "property": "relaxed structure and ground state", "method": {"name": "r²SCAN+D4", "program": "dft", "in_general": "The crystal is relaxed with density functional theory in a plane-wave PAW code, using r²SCAN+D4, with spin. That is r²SCAN, a meta-GGA functional, with the D4 correction for dispersion forces. DFT starts from a learned potential's guess (PET-MAD or PET-OMat) where that lies near the starting structure, and from the starting structure too where the guess goes far. A few collinear magnetic orders are tried wherever a moment survives, and the relaxation keeps the starting symmetry unless such an order lowers it. All this is at 0 K, for perfectly ordered crystals, without zero-point energy, spin–orbit coupling or a Hubbard U. D4 adds an attraction between pairs of atoms, whose strength goes by their elements, their numbers of neighbours and their estimated charges, and a term for triples. For many elements the pairs' strength can change abruptly with the number of neighbours, which put steps of up to 40 meV per atom in the energies of their measured crystals as we scaled the cells. Such steps turned up with Be, Na, Mg, K, Ca, Cr, Mn, Fe, Co, Ni, Rb, Sr, Tc, Ru, Pd, In, Sn, Cs, Ba, Eu, Re, Os, Tl and Pb, though seldom with some of them. Smaller ones, of up to about 7 meV per atom, also turned up with some of the other elements, most often Mo and W."}, "values": {"volume_Å3_per_atom": 18.86, "density_g_per_cm3": 15.36, "formation_energy_eV_per_atom": -0.78, "band_gap_eV": 0.0, "magnetic_order": "none"}, "structure": {"origin_choice": 2, "cell": {"a": 7.678}, "sites": [["La", "8a", 0.125, 0.125, 0.125], ["Ir", "16d", 0.5, 0.5, 0.5]], "relaxed_in": "r²SCAN+D4", "starting_structure": "a measured one from the Crystallography Open Database", "before_relaxation": {"space_group": "Fd-3m", "origin_choice": 2, "cell": {"a": 7.686}, "sites": [["La", "8a", 0.125, 0.125, 0.125], ["Ir", "16d", 0.5, 0.5, 0.5]]}}, "measured": ["Measured at an unlisted temperature: a = 7.686 Å (Compton and Matthias, Acta Crystallographica 12, 651, 1959; COD 2310884). The relaxed volume is 0.3% smaller."], "notes_on_the_results": {"notes": ["Relaxed LaIr₂: space group Fd-3m, 6 atoms in the primitive cell, 18.86 Å³ per atom, 15.36 g/cm³", "Neighbours: La has 12 Ir at 3.18 Å and 4 La at 3.32 Å. Ir has 6 Ir at 2.71 Å and 6 La at 3.18 Å [icosahedron].", "Formation energy: −0.780 eV per atom, from double hcp La (space group P6_3/mmc) and fcc Ir (space group Fm-3m).", "Magnetism: no moments. No lower state came from starting with parallel spins.", "Band gap (r²SCAN+D4): none, so it is a metal. The density of states at the Fermi level, averaged over about 0.1 eV, is 0.31 per eV per atom."]}, "run_times": {"this_calculation": ["r²SCAN+D4 single point, 5 runs (6 atoms): from 8 s (7×7×7 k-mesh, light settings) to 13 s (7×7×7 k-mesh, spin-polarised, light settings) on 4 vCPUs (AMD EPYC), summing to 54 s.", "r²SCAN+D4 relaxation (6 atoms, 7×7×7 k-mesh, 5 steps): 12 s on 4 vCPUs (AMD EPYC).", "r²SCAN+D4 single point with band energies (6 atoms, 7×7×7 k-mesh, bands at 72 k-points): 14 s on 4 vCPUs (AMD EPYC).", "Together these used 5.3 vCPU-minutes."]}}